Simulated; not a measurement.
{"formula": "Sc6Rh2Zn", "space_group": "Immm", "property": "plasma frequency and Fermi velocity", "method": {"name": "r²SCAN", "program": "The DFT code and BoltzTraP2 26.3.1", "known_error": "In our tests on 28 metals, its plasma frequencies missed the measured ones by 13% in the median and were mostly too high, most of all in the magnets Fe and FeSn, at 1.7 and 2.6 times the measured."}, "notes": ["BoltzTraP2 interpolated the bands from 1728 irreducible k-points. The sums over the Fermi surface are at 300 K, without spin–orbit coupling. The plasma frequency is Drude's, unscreened. All electrons are taken to have one mean free path λ, which isn't calculated. Correlations that make electrons heavier are left out."], "structure": {"cell": {"a": 8.777, "b": 8.732, "c": 9.583}, "sites": [["Sc", "8l", 0, 0.2016, 0.1711], ["Sc", "8m", 0.3044, 0, 0.2407], ["Sc", "8n", 0.3203, 0.2806, 0], ["Rh", "4e", 0.1667, 0, 0], ["Rh", "4i", 0, 0, 0.3625], ["Zn", "2b", 0, 0.5, 0.5], ["Zn", "2d", 0.5, 0, 0.5]], "relaxed_in": "r²SCAN", "starting_structure": "a calculated one from the Alexandria database"}, "values": {"plasma_frequency_eV": 1.52, "rms_fermi_velocity_1e5_m_per_s": 1.32, "resistivity_times_mean_free_path_1e-16_ohm_m2": 31.0, "lowest_plasma_frequency_eV": 1.26, "highest_plasma_frequency_eV": 1.8, "resistivity_times_mean_free_path_along_best_axis_1e-16_ohm_m2": 23.4, "resistivity_times_mean_free_path_along_worst_axis_1e-16_ohm_m2": 41.7}, "ground_state": {"method": "r²SCAN", "program": "dft", "energy_above_hull_meV_per_atom": 34, "magnetic_order": "none"}, "notes_on_the_results": {"notes": ["The plasma frequency is 1.80 eV along b, 1.45 along a and 1.26 along c, with a root mean square of 1.52. On their own k-mesh, these sums have 1.04 states per eV and atom at the Fermi level.", "The resistivity times λ is 23.4 × 10⁻¹⁶ Ω m² along b, 33.5 along a and 41.7 along c, with a harmonic mean of 31.0."]}, "run_times": {"this_property": ["r²SCAN single point with band energies, 10 runs (18 atoms, 5×5×5 k-mesh): from 18 s (bands at 38 k-points) to 1.7 min (bands at 864 k-points) on 16 vCPUs, summing to 7.2 min.", "BoltzTraP2, band interpolation and Boltzmann transport, 5 runs (18 atoms): from 4 s (10 bands, 38 irreducible k-points) to 16 s (11 bands, 1,728 irreducible k-points) on 4 vCPUs (Intel Xeon), summing to 35 s.", "Together these used 2.0 vCPU-hours."]}}